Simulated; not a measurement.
{"formula": "AgIn3P2Te2", "space_group": "P-4m2", "property": "point defect", "of": {"defect": "Ag vacancy"}, "method": {"name": "r²SCAN+rVV10 supercell at one k-point, searched from several starting structures in PBEsol, corrected for its size, and set against HSE06's band edges", "program": "VASP 6.6.1, with our DFT code for the band edges and the permittivity, and pydefect 0.10.1 for the correction", "known_error": "This sort of defect wasn't checked systematically, but donors' levels deeper than 0.1 eV were 0.4 eV from measured ones on average, and anion vacancies' 0.6 eV; formation energies were 0.5 eV off for Schottky and Frenkel pairs, nearly all in halides, and a like calculation of neutral oxygen vacancies was 0.8 eV off."}, "notes": ["The remaining notes are on the crystal's structure and ground state.", "The ground state's two gaps alone don't show whether spin–orbit coupling has inverted the bands.", "r²SCAN+rVV10 puts Cu's and Ag's filled d levels too high, so such a compound's gap is typically 0.6 to 1.1 eV too narrow, and can close.", "With spin–orbit coupling a gap in r²SCAN+rVV10 is usually too narrow, unless the bands are inverted, so it needn't be nearer the real one than the gap without."], "caution": "Some of these results are doubtful; see the notes after them.", "values": {"host_band_gap_eV": 0.72, "stable_charges": [0, -1], "transition_levels": [{"charges": "0/-1", "above_valence_band_eV": 0.05, "below_conduction_band_eV": 0.68, "kind": "shallow acceptor"}], "formation_energy_with_fermi_level_at_valence_band_top_eV": {"0": 0.42, "-1": 0.47}, "formation_energy_with_fermi_level_in_mid_gap_eV": 0.11, "growth_for_these_energies": {"favours_the_defect": "most", "chemical_potentials_from_elements_at_0_K_eV": {"Ag": -0.11}, "in_equilibrium_with": ["the phases into which the crystal would decompose, in its place", "solid InP from the Materials Project", "solid AgInTe₂ from the Materials Project", "solid Ag₃P₁₁ from the Materials Project", "solid AgIn₅Te₈ from the Materials Project"]}, "opposite_growth": {"chemical_potentials_from_elements_at_0_K_eV": {"Ag": 0.0}, "in_equilibrium_with": ["the phases into which the crystal would decompose, in its place", "elemental Ag"], "adds_to_formation_energy_eV": 0.11}}, "structure": {"cell": {"a": 4.301, "c": 12.629}, "sites": [["Ag", "1a", 0, 0, 0], ["In", "1d", 0, 0, 0.5], ["In", "2f", 0.5, 0.5, 0.2755], ["P", "2g", 0, 0.5, 0.3877], ["Te", "2g", 0, 0.5, 0.8642]], "relaxed_in": "r²SCAN+rVV10", "starting_structure": "a calculated one, made by putting other elements into a structure from the Materials Project or the Crystallography Open Database and relaxing it with the learned potential PET-OMat"}, "ground_state": {"method": "r²SCAN+rVV10", "program": "our DFT code", "energy_above_hull_meV_per_atom": 25, "magnetic_order": "none"}, "notes_on_the_results": {"notes": ["Charges from +1 to −1 were calculated, in a supercell of 48 atoms whose images lie 9.6 Å apart. There, at one mean-value k-point, away from Γ, VASP relaxed six defect structures with PBEsol, and then, with r²SCAN+rVV10, the best at each charge that the defect held. A relaxation stops, often at its first step in the second functional, once it is predicted to gain under 4 meV more in the first or 8 meV in the second, and that gain is counted. One that runs out of steps may have up to 50 meV left. The size correction (after Kumagai and Oba) uses a static permittivity of 11.1 to 11.6 by axis, from our DFT code's perturbation theory with r²SCAN. That functional gives this crystal a direct gap of only 0.35 eV, so the permittivity is a rough one, from a coarse k-mesh that avoids the points of high symmetry.", "Aligned by the mean electrostatic potential, HSE06's valence-band top lies 0.27 eV below r²SCAN+rVV10's, and its conduction-band bottom 0.14 eV above r²SCAN+rVV10's, whose gap is 0.32 eV with the supercell's settings. These values leave out spin–orbit coupling, which narrows the ground state's gap by 0.12 eV. Unless it is said below, a deep level stays put while those edges move, so its depth changes by that edge's shift.", "The level (0/−1) is shallow: no deeper state of its hole was found by a search that began in PBEsol, and a hydrogen-like model with a calculated band mass of 0.47 free-electron masses binds it by roughly 0.049 eV.", "At a charge of −1, its 4 nearest Te (at first 2.75 Å away) move about 0.2 Å inwards.", "These energies put the crystal 25 meV per atom above its competing phases of other formulas, which is within the functional's error, so it is taken as level with them, which narrows the chemical potentials' range or fixes them.", "With the Fermi level less than 0.25 eV below the conduction-band bottom its energy is below zero, so it would form until it had pushed the Fermi level back."]}, "run_times": {"this_property": ["Our DFT code, r²SCAN single point, 2 runs (8 atoms): 6 s (36 k-points) and 9 s (144 k-points) on 4 vCPUs (AMD EPYC 9R45).", "Our DFT code, r²SCAN single point with band energies, 4 runs (8 atoms): from 10 s (100 k-points, bands at 3 k-points) to 29 s (100 k-points, bands at 78 k-points) on 4 vCPUs (Intel Xeon), summing to 65 s.", "Our DFT code, HSE06 single point with band energies (8 atoms, 147 k-points, bands at 4 k-points): 2.3 min on 16 vCPUs (AMD EPYC).", "Our DFT code, HSE06 single point (8 atoms, 147 k-points): 84 s on 16 vCPUs (Intel Xeon).", "Our DFT code, r²SCAN DFPT permittivity and Born charges with their ground state (8 atoms, 36 k-points): 3.2 min on 4 vCPUs (Intel Xeon 6975P-C).", "Our DFT code, r²SCAN DFPT Γ-point phonons with their ground state (8 atoms, 36 k-points): 26 min on 4 vCPUs (Intel Xeon Platinum 8375C).", "pydefect, finite-size charge corrections, 5 runs: 2 to 3 s each on 4 vCPUs (Intel Xeon), summing to 11 s.", "Its runs, timed or not, include those on the perfect crystal, and any on an element, but not those behind its hull of competing phases."]}}